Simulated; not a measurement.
{"formula": "Cs3Nb2Br9", "space_group": "P6_3/mmc", "property": "Bader charges", "method": {"name": "r²SCAN+rVV10, with Bader's analysis of the density", "program": "our DFT code", "known_error": "In our tests on over 100 crystals, our DFT code's and VASP's mean charges of an element differed by 0.01 e in the median, and by about 0.3 e at most, in perchlorates, where our DFT code's match a calculation with all the electrons."}, "notes": ["A Bader charge is not an oxidation state: in a salt it's usually smaller, and in an alloy it also counts how the atoms share the space.", "Our own script averages the atoms' charges, and gives any maximum of the density on a bond between two like atoms of a non-metal or metalloid to those atoms.", "The remaining notes are on the crystal's structure and ground state.", "Without a U, the gap in r²SCAN+rVV10 of a compound with moments on an open d shell can be several times too narrow.", "r²SCAN+rVV10 can choose the wrong magnetic order, or give one to a crystal that really has none."], "structure": {"cell": {"a": 7.697, "c": 18.062}, "sites": [["Cs", "2b", 0, 0, 0.25], ["Cs", "4f", "1/3", "2/3", 0.0736], ["Nb", "4f", "1/3", "2/3", 0.6754], ["Br", "6h", 0.493, 0.986, 0.25], ["Br", "12k", 0.1728, 0.3456, 0.5929]], "relaxed_in": "r²SCAN+rVV10", "starting_structure": "a calculated one from the Materials Cloud three-dimensional crystals database, as copied in the data set Massive Atomic Diversity"}, "values": {"mean_charges_e": {"Cs": 0.85, "Nb": 1.61, "Br": -0.64}, "mean_basin_volumes_Å3": {"Cs": 36.8, "Nb": 14.1, "Br": 35.9}}, "ground_state": {"method": "r²SCAN+rVV10", "program": "our DFT code", "energy_above_hull_meV_per_atom": 0, "magnetic_order": "antiferromagnetic"}, "run_times": {"this_property": ["Our DFT code, r²SCAN+rVV10 single point with Bader charges (56 atoms, 30 k-points, spin-polarised): 4.0 min on 16 vCPUs (AMD EPYC)."]}}